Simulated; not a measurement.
{"formula": "GeAs2Te4", "space_group": "R-3m", "property": "core-level binding energy in X-ray photoemission", "of": {"line": "As 3d5/2"}, "method": {"name": "HSE06 without the valence electrons' spin–orbit coupling, with a core electron taken out of one atom in a supercell of 63 atoms, and the valence electrons relaxed (ΔSCF)", "program": "dft", "known_error": "In our tests without moments, this calculation in HSE06 put 15 measured lines of elements past Ti too low by 0.4 to 2.8 eV, so only differences between one element's crystals should be set against measurements."}, "notes": ["The hole leaves the supercell charged. The DFT code adds 0.03 eV for its periodic images, with the electrons' permittivity of 46.1 to 75.2 that it gives in r²SCAN.", "Counted from the valence band's top, an energy tells as much of that top as of the atom's charge, and a spectrum that is counted from the Fermi level would lie higher.", "If the valence band's top is mainly of the p states of Te, spin–orbit coupling would raise it, and the energy with it, by tenths of an eV.", "The energies are the calculation's own, with no measured line to set their scale. In the supercell, the DFT code's search for a lower state of the electrons was off. Satellites, vibrations and surfaces are left out.", "The remaining notes are on the crystal's structure and ground state.", "The ground state's two gaps alone don't show whether spin–orbit coupling has inverted the bands.", "With spin–orbit coupling a gap in r²SCAN+rVV10 is usually too narrow, unless the bands are inverted, so it needn't be nearer the real one than the gap without."], "caution": "The crystal's structure or ground state is in some doubt; see the notes after the results.", "values": {"binding_energy_from_the_valence_band_top_eV": 41.48, "counted_from": "the valence band's top"}, "structure": {"cell": {"a": 4.094, "c": 39.769}, "sites": [["Ge", "3a", 0, 0, 0], ["As", "6c", 0, 0, 0.4237], ["Te", "6c", 0, 0, 0.1295], ["Te", "6c", 0, 0, 0.2896]], "relaxed_in": "r²SCAN+rVV10", "starting_structure": "a calculated one from the Materials Project"}, "ground_state": {"method": "r²SCAN+rVV10", "program": "dft", "energy_above_hull_meV_per_atom": 22, "magnetic_order": "none"}, "notes_on_the_results": {"notes": ["The same calculation in plain r²SCAN gives 42.30 eV. Part of that difference is the core's own, and alike in all of the element's crystals.", "The energies include +0.16 eV, by which a finer search of the k-points moves their zero in the ground state's own functional.", "The remaining notes are on the crystal's structure and ground state.", "In r²SCAN+rVV10, a gap as narrow as this crystal's is often half the real one, or less."]}, "run_times": {"this_property": ["HSE06 single point (7 atoms, 54 k-points): 11 s on 16 vCPUs (AMD EPYC).", "r²SCAN DFPT permittivity and Born charges with their ground state (7 atoms, 196 k-points, 1,323-point k-mesh for the density and further k-points of its own for the field's response): 3.5 min on 16 vCPUs (AMD EPYC).", "pydefect, image-charge correction: 2 s on 4 vCPUs (AMD EPYC).", "HSE06 ΔSCF core-level binding energy from a ground state and a spin-polarised core-hole run (63 atoms, 6 k-points): 95 min on 32 vCPUs (Intel Xeon).", "r²SCAN+rVV10 single point (7 atoms, 54 k-points): 12 s on 4 vCPUs (Intel Xeon).", "r²SCAN single point (7 atoms, 54 k-points): 8 s on 4 vCPUs (Intel Xeon).", "r²SCAN ΔSCF core-level binding energy from a ground state and a spin-polarised core-hole run (63 atoms, 6 k-points): 2.3 min on 16 vCPUs (AMD EPYC).", "Together these used 52 vCPU-hours."]}}